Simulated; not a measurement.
{"material": "amorphous Si₈₉Mg₁₁ oxide", "family": "silicate, aluminate and oxynitride glasses", "design": {"Al": 0, "Mg": 11, "Sr": 0, "La": 0, "Y": 0, "Sc": 0, "Ta": 0, "Ti": 0, "nitrogen": 0}, "nominal_atomic_percent": {"Si": 30.8, "Mg": 3.81, "O": 65.4}, "method": "A learned potential (a NEP fitted to r²SCAN) cooled 16 melts of about 399 atoms from 4134 K at 7 K/ps in LAMMPS. Anions were kept from pairing in the melts, and any percentage of N in the name is of the anions. The densities and neighbours are the potential's, at 300 K, over the 16 that stayed amorphous. The mean coordination counts the anions around a cation, which lie within 2.7 Å of Mg and 2.1 Å of Si. The neighbours are counted in the same way. The rest are means over small cells, which the potential quenched faster. r²SCAN in the DFT code relaxed the atoms without spin, in a cell whose volume the potential had set, and HSE06 was run on the result. A gap lies between a cell's highest filled and lowest empty levels at Γ, so tail and defect states count. The formation energy is from the elements' crystals and O₂ and N₂ molecules, with no correction. The quench is many orders of magnitude faster than any real melt's, and the glass has no hydrogen or pores, so a deposited film may be denser or lighter. This composition may crystallise or unmix when it is really melted.", "check_against_measurements": {"summary": "This method's density was compared with 56 measurements on bulk silicate, aluminate and oxynitride glasses, of which 23 were new after the potential's last refit. It was 4% low on average and 11% low at worst, in the only glass with Ta, and a change between two glasses was off by 3.7% (root mean square). Only one glass had Ti, and every one with nitrogen also had Mg, Sr, Sc, Y or La. The number density is the same quantity over the known mean mass, so it has the same errors. No deposited film was compared, and nor was any gap, formation energy or coordination number.", "properties": {"density": {"bar": "met", "least_change_taken_as_resolved": "8%"}, "number density": {"bar": "met", "least_change_taken_as_resolved": "8%"}}}, "density_g_per_cm3": {"mean": 2.237, "standard_error": 0.01}, "atoms_per_nm3": {"mean": 67.226, "standard_error": 0.303}, "mean_coordination": {"mean": 4.044, "standard_error": 0.005}, "formation_energy_ev_per_atom": {"mean": -2.893, "standard_error": 0.007}, "r2scan_gap_ev": {"mean": 4.803, "standard_error": 0.142}, "hse06_gap_ev": {"mean": 5.892, "standard_error": 0.144}, "each_glass_density_g_per_cm3": [2.204, 2.197, 2.246, 2.242, 2.165, 2.245, 2.247, 2.203, 2.261, 2.3, 2.257, 2.319, 2.231, 2.195, 2.265, 2.209], "neighbours": {"Mg": {"O": {"number": 4.387, "distance_angstrom": 2.076}}, "Si": {"O": {"number": 4.002, "distance_angstrom": 1.625}}}, "small_cells": {"asked": 6, "relaxed": 6, "with_hse06": 6, "whose_relaxation_ended_early": 0, "with_crystalline_order": 0}, "run_times": ["a learned potential's quench at 7 K/ps in LAMMPS, 4 melts to a run, 4 runs (399 to 401 atoms): 3,807 to 4,211 s each on 4 vCPUs (AMD EPYC).", "a learned potential's quench of 6 small cells in LAMMPS (81 atoms): 192 s on 4 vCPUs (Intel Xeon).", "r²SCAN relaxation, 6 runs (81 atoms): 17 to 93 s each on 16 vCPUs (AMD EPYC, Intel Xeon).", "r²SCAN single point, 6 runs (81 atoms): 7 to 23 s each on 16 vCPUs (Intel Xeon).", "HSE06 single point, 6 runs (81 atoms): 14 to 40 s each on 16 vCPUs (AMD EPYC, Intel Xeon)."]}